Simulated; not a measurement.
{"formula": "MgNiO3", "space_group": "Pnma", "property": "infrared spectrum", "method": {"name": "r²SCAN+U (U = 2.4 eV on Ni), from the harmonic vibrations at Γ and the Born charges", "program": "dft", "known_error": "In our tests of r²SCAN on 200 measured infrared and Raman lines of 41 crystals, half of the frequencies were within 1.6% and nine in ten within 7%, soft ones worst, but no intensity was compared with a measurement."}, "notes": ["By symmetry, the optical modes are 7Ag + 5B1g + 7B2g + 5B3g, seen in Raman spectra alone; 9B1u + 7B2u + 9B3u, seen in infrared spectra alone; and 8Au, seen in neither.", "Only a few kinds of bond are examined in naming a mode's motion, so it may also stretch others.", "The lines are at their harmonic, transverse frequencies, and a negative one is imaginary. Stability away from Γ wasn't calculated. Intensities are areas, averaged over directions and for a mole of the formula as it's written. A relative one has the largest as 100, and is null where symmetry forbids the line. Brackets give the direction of the field that is absorbed. Only the main shares of the kinetic energy are given.", "The remaining notes are on the crystal's structure and ground state.", "In a compound of low-spin Fe, Co or Ni without moments, the gap in r²SCAN+U can be too wide as well as too narrow."], "structure": {"cell": {"a": 5.105, "b": 7.073, "c": 4.861}, "sites": [["Mg", "4c", 0.0731, 0.25, 0.4749], ["Ni", "4a", 0, 0, 0], ["O", "4c", 0.4451, 0.25, 0.6305], ["O", "8d", 0.1981, 0.5681, 0.6912]], "relaxed_in": "r²SCAN+U (U = 2.4 eV on Ni)", "starting_structure": "a guess, made by putting other elements into a known structure and scaling its cell"}, "values": {"infrared_active_lines": 25, "strongest_line_cm-1": null, "as_calculated_for_the_unstable_structure": {"strongest_line_cm-1": 560, "its_intensity_km_per_mol": 737, "total_intensity_km_per_mol": 4368, "highest_polar_longitudinal_frequency_cm-1": 696, "lines": [{"frequency_cm-1": -45, "symmetry": "Au", "relative_intensity": null, "raman_active": false, "kinetic_energy": "O 63%, Mg 27%"}, {"frequency_cm-1": 89, "symmetry": "B2u (∥ b)", "relative_intensity": 31, "raman_active": false, "kinetic_energy": "O 69%, Mg 23%"}, {"frequency_cm-1": 160, "symmetry": "B1g", "relative_intensity": null, "raman_active": true, "kinetic_energy": "O 93%"}, {"frequency_cm-1": 190, "symmetry": "B3g", "relative_intensity": null, "raman_active": true, "kinetic_energy": "Mg 56%, O 44%"}, {"frequency_cm-1": 219, "symmetry": "Au", "relative_intensity": null, "raman_active": false, "kinetic_energy": "Ni 67%, O 24%"}, {"frequency_cm-1": 223, "symmetry": "B2u (∥ b)", "relative_intensity": 40, "raman_active": false, "kinetic_energy": "Ni 62%, O 19%, Mg 19%"}, {"frequency_cm-1": 224, "symmetry": "Ag", "relative_intensity": null, "raman_active": true, "kinetic_energy": "O 82%, Mg 18%"}, {"frequency_cm-1": 227, "symmetry": "B3u (∥ a)", "relative_intensity": 0, "raman_active": false, "kinetic_energy": "Mg 47%, Ni 35%, O 18%"}, {"frequency_cm-1": 233, "symmetry": "B2g", "relative_intensity": null, "raman_active": true, "kinetic_energy": "Mg 71%, O 29%"}, {"frequency_cm-1": 239, "symmetry": "B1u (∥ c)", "relative_intensity": 6, "raman_active": false, "kinetic_energy": "Mg 37%, O 32%, Ni 31%"}, {"frequency_cm-1": 247, "symmetry": "Au", "relative_intensity": null, "raman_active": false, "kinetic_energy": "Ni 74%, O 20%"}, {"frequency_cm-1": 250, "symmetry": "Ag", "relative_intensity": null, "raman_active": true, "kinetic_energy": "Mg 74%, O 26%"}, {"frequency_cm-1": 261, "symmetry": "Au", "relative_intensity": null, "raman_active": false, "kinetic_energy": "Mg 54%, O 38%"}, {"frequency_cm-1": 281, "symmetry": "B1u (∥ c)", "relative_intensity": 19, "raman_active": false, "kinetic_energy": "O 59%, Mg 36%"}, {"frequency_cm-1": 286, "symmetry": "B3u (∥ a)", "relative_intensity": 10, "raman_active": false, "kinetic_energy": "O 71%, Ni 18%"}, {"frequency_cm-1": 287, "symmetry": "B1g", "relative_intensity": null, "raman_active": true, "kinetic_energy": "Mg 72%, O 28%"}, {"frequency_cm-1": 296, "symmetry": "B2u (∥ b)", "relative_intensity": 16, "raman_active": false, "kinetic_energy": "Ni 58%, Mg 28%"}, {"frequency_cm-1": 311, "symmetry": "B3u (∥ a)", "relative_intensity": 4, "raman_active": false, "kinetic_energy": "Ni 55%, O 24%, Mg 21%"}, {"frequency_cm-1": 318, "symmetry": "B1u (∥ c)", "relative_intensity": 1, "raman_active": false, "kinetic_energy": "Mg 45%, O 29%, Ni 25%"}, {"frequency_cm-1": 323, "symmetry": "B3g", "relative_intensity": null, "raman_active": true, "kinetic_energy": "O 59%, Mg 41%"}, {"frequency_cm-1": 339, "symmetry": "Ag", "relative_intensity": null, "raman_active": true, "kinetic_energy": "O 50%, Mg 50%"}, {"frequency_cm-1": 341, "symmetry": "B1u (∥ c)", "relative_intensity": 16, "raman_active": false, "kinetic_energy": "Ni 98%"}, {"frequency_cm-1": 342, "symmetry": "B3u (∥ a)", "relative_intensity": 4, "raman_active": false, "kinetic_energy": "Ni 42%, Mg 30%, O 28%"}, {"frequency_cm-1": 348, "symmetry": "B2g", "relative_intensity": null, "raman_active": true, "kinetic_energy": "Mg 63%, O 37%"}, {"frequency_cm-1": 372, "symmetry": "B2g", "relative_intensity": null, "raman_active": true, "kinetic_energy": "O 59%, Mg 41%"}, {"frequency_cm-1": 382, "symmetry": "B2u (∥ b)", "relative_intensity": 18, "raman_active": false, "kinetic_energy": "Ni 75%"}, {"frequency_cm-1": 389, "symmetry": "Ag", "relative_intensity": null, "raman_active": true, "kinetic_energy": "O 66%, Mg 34%"}, {"frequency_cm-1": 390, "symmetry": "Au", "relative_intensity": null, "raman_active": false, "kinetic_energy": "Ni 91%"}, {"frequency_cm-1": 417, "symmetry": "B3u (∥ a)", "relative_intensity": 18, "raman_active": false, "kinetic_energy": "Mg 53%, Ni 39%"}, {"frequency_cm-1": 444, "symmetry": "B1u (∥ c)", "relative_intensity": 0, "raman_active": false, "kinetic_energy": "Ni 50%, Mg 47%"}, {"frequency_cm-1": 444, "symmetry": "B2g", "relative_intensity": null, "raman_active": true, "kinetic_energy": "O 91%"}, {"frequency_cm-1": 453, "symmetry": "B1g", "relative_intensity": null, "raman_active": true, "kinetic_energy": "O 80%, Mg 20%"}, {"frequency_cm-1": 461, "symmetry": "B3u (∥ a)", "relative_intensity": 9, "raman_active": false, "kinetic_energy": "O 72%, Ni 19%"}, {"frequency_cm-1": 516, "symmetry": "B3g", "relative_intensity": null, "raman_active": true, "kinetic_energy": "O 98%"}, {"frequency_cm-1": 519, "symmetry": "B1u (∥ c)", "relative_intensity": 0, "raman_active": false, "kinetic_energy": "O 79%, Ni 17%"}, {"frequency_cm-1": 523, "symmetry": "Ag", "relative_intensity": null, "raman_active": true, "kinetic_energy": "O 82%, Mg 18%"}, {"frequency_cm-1": 529, "symmetry": "Au", "relative_intensity": null, "raman_active": false, "kinetic_energy": "O 80%, Ni 19%", "motion": "stretches Ni–O"}, {"frequency_cm-1": 546, "symmetry": "B2g", "relative_intensity": null, "raman_active": true, "kinetic_energy": "O 94%"}, {"frequency_cm-1": 546, "symmetry": "Ag", "relative_intensity": null, "raman_active": true, "kinetic_energy": "O 94%"}, {"frequency_cm-1": 553, "symmetry": "B2u (∥ b)", "relative_intensity": 56, "raman_active": false, "kinetic_energy": "O 96%", "motion": "stretches Ni–O"}, {"frequency_cm-1": 557, "symmetry": "B3g", "relative_intensity": null, "raman_active": true, "kinetic_energy": "O 100%", "motion": "stretches Ni–O"}, {"frequency_cm-1": 560, "symmetry": "B3u (∥ a)", "relative_intensity": 100, "raman_active": false, "kinetic_energy": "O 85%", "motion": "stretches Ni–O"}, {"frequency_cm-1": 564, "symmetry": "B2u (∥ b)", "relative_intensity": 45, "raman_active": false, "kinetic_energy": "O 80%, Ni 20%", "motion": "stretches Ni–O"}, {"frequency_cm-1": 567, "symmetry": "Au", "relative_intensity": null, "raman_active": false, "kinetic_energy": "O 80%, Ni 18%", "motion": "stretches Ni–O"}, {"frequency_cm-1": 572, "symmetry": "B1u (∥ c)", "relative_intensity": 3, "raman_active": false, "kinetic_energy": "O 94%"}, {"frequency_cm-1": 579, "symmetry": "B2g", "relative_intensity": null, "raman_active": true, "kinetic_energy": "O 90%"}, {"frequency_cm-1": 582, "symmetry": "B1g", "relative_intensity": null, "raman_active": true, "kinetic_energy": "O 99%", "motion": "stretches Ni–O"}, {"frequency_cm-1": 605, "symmetry": "B1g", "relative_intensity": null, "raman_active": true, "kinetic_energy": "O 99%", "motion": "stretches Ni–O"}, {"frequency_cm-1": 607, "symmetry": "B1u (∥ c)", "relative_intensity": 49, "raman_active": false, "kinetic_energy": "O 73%, Ni 21%", "motion": "stretches Ni–O"}, {"frequency_cm-1": 609, "symmetry": "B2u (∥ b)", "relative_intensity": 2, "raman_active": false, "kinetic_energy": "O 71%, Ni 28%", "motion": "stretches Ni–O"}, {"frequency_cm-1": 616, "symmetry": "B3u (∥ a)", "relative_intensity": 5, "raman_active": false, "kinetic_energy": "O 85%", "motion": "stretches Ni–O"}, {"frequency_cm-1": 619, "symmetry": "Au", "relative_intensity": null, "raman_active": false, "kinetic_energy": "O 88%", "motion": "stretches Ni–O"}, {"frequency_cm-1": 625, "symmetry": "Ag", "relative_intensity": null, "raman_active": true, "kinetic_energy": "O 99%", "motion": "stretches Ni–O"}, {"frequency_cm-1": 643, "symmetry": "B1u (∥ c)", "relative_intensity": 64, "raman_active": false, "kinetic_energy": "O 93%", "motion": "stretches Ni–O"}, {"frequency_cm-1": 645, "symmetry": "B3u (∥ a)", "relative_intensity": 76, "raman_active": false, "kinetic_energy": "O 74%, Ni 24%", "motion": "stretches Ni–O"}, {"frequency_cm-1": 666, "symmetry": "B3g", "relative_intensity": null, "raman_active": true, "kinetic_energy": "O 100%", "motion": "stretches Ni–O"}, {"frequency_cm-1": 676, "symmetry": "B2g", "relative_intensity": null, "raman_active": true, "kinetic_energy": "O 99%", "motion": "stretches Ni–O"}]}}, "ground_state": {"method": "r²SCAN+U", "program": "dft", "energy_above_hull_meV_per_atom": 172, "magnetic_order": "none"}, "notes_on_the_results": {"notes": ["No line or strength counts as a value, since the structure is unstable.", "The Born charges, as means over directions and each element's atoms, are 2.05 for Mg, 3.54 for Ni and −1.86 for O. A line's dipole needn't follow from the mean Born charges, since their principal values run from 2.34 to 4.80 for Ni and from −3.74 to −0.57 for O.", "An imaginary frequency means that in r²SCAN+U the crystal would distort along that vibration. Moving the atoms along the vibration at 45i cm⁻¹ would lower the space group to P2_12_12_1.", "The remaining notes are on the crystal's structure and ground state.", "Another structure of this formula, one built by analogy with a form of MgMnO₃, in space group R-3, lies 94 meV per atom below the crystal."]}, "run_times": {"this_property": ["r²SCAN+U DFPT Γ-point phonons, permittivity and Born charges with their ground state (20 atoms, 216 k-points, 512-point k-mesh for the density and further k-points of its own for the field's response): 4.9 min on 16 vCPUs (Intel Xeon)."]}}